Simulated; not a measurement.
{"formula": "BP", "crystal": "BP", "space_group": "F-43m", "property": "how much a point defect lowers the lattice thermal conductivity", "of": {"defect": "Cr between the atoms", "charge": 0, "unpaired_electrons": 0, "masses_amu": {"Cr": 52.0}, "1e20_per_cm3_as_percent_of_the_atoms": 0.12}, "series": ["Defects between the atoms in BP, at a charge of 0, as scatterers of heat", "Cr between the atoms in BP, at each charge, as a scatterer of heat", "Cr between the atoms in different crystals, at a charge of 0, as a scatterer of heat"], "method": {"programs": "VASP 6.6.1 for the forces, phono3py 4.13 for three-phonon scattering and the Boltzmann equation, FourPhonon 1.3 for four-phonon scattering, and our own scripts for the sum over the three lowest branches, isotope scattering (by Tamura's formula), relaxations, force constants and T-matrix", "steps": ["The defect's spin and starting structure were taken from a separate search of ours in VASP, among several structures. By that search's energies in r²SCAN, set against HSE06's band edges, this is its stable charge for Fermi levels from 0.76 to 1.96 eV above the valence-band top, in a gap of 1.96 eV.", "It was relaxed in r²SCAN in supercells of 64 and 216 sites, and from r²SCAN's structure in HSE06 and in PBEsol in 64, each at that method's own lattice constants. Since one k-point can distort a defect in the small supercell, r²SCAN relaxed it there with 4 symmetric ones, and the force that one alone then leaves was taken out of the other two methods' relaxations. Its distances and stretching constants are given for the large supercell in r²SCAN, and for the small one in the other two.", "In each of those, force constants were calculated for the guest and its first neighbours, and for any far-moved or spin-bearing atoms and their neighbours, by moves of ±0.02 Å, with symmetry used for equivalent atoms. HSE06 and PBEsol take the change from the small supercell to the large one from r²SCAN. Further out, to about 9 Å, the change in the force constants comes from the defect's strain and the pure crystal's third-order constants.", "Each phonon's rate of scattering is the T-matrix's, which holds to all orders for one defect in an endless crystal (after Mingo and others, 2010). It's averaged over the defect's orientations, multiplied by the concentration, and added to the phonon's other rates. A rate that is given for a frequency is a weighted mean over the phonons within about 12% of it, each scaled to it as the fourth power (or within about 20% and as the square, for the pure crystal's). So near a sharp resonance it can be far from the rate at that very frequency. Mass and bonds interfere, so their separate parts don't add up to the whole. A resonance here is a frequency at which one scattering channel's phase shift rises through an odd multiple of π/2, where that channel scatters as strongly as it can. It may be sharp or very broad, and is counted only if the shift goes on by at least 0.1π before it falls back. The shifts are found with the crystal's spectrum smoothed over about 0.2% of its highest frequency, so a resonance that needs a sharper feature of that spectrum, such as a flat band's edge, isn't counted. In 200 tests on coarser grids of frequencies and wavevectors, 96% gave the same result within 3%. In the others the lowest resonance moved by up to 60%, or was found on only one grid.", "The pure crystal was relaxed in each method, at 0 K and with no thermal expansion. HSE06's was relaxed in r²SCAN with the hybrid's change in the forces and stress added, as found in a supercell of 64 atoms.", "Its harmonic force constants come from moving each atom by ±0.02 Å, in r²SCAN in a supercell of 216 atoms. HSE06's and PBEsol's are those, plus the method's own difference from r²SCAN in 64 atoms. Each supercell has one k-point, away from Γ, and a cutoff of 420 eV. The dipoles' long-range part has VASP's Born charges in PBEsol, and the electronic permittivity in r²SCAN from our DFT code.", "Its third- and fourth-order constants were fitted to the forces in small, randomly shaken supercells, in r²SCAN and in PBEsol. HSE06 has no fit of its own. It takes r²SCAN's, with the third order multiplied by 1.04, the ratio of the two methods' cubic forces in one shaken supercell.", "The conductivity is the lattice's alone, with three-phonon, four-phonon and natural isotope scattering, and is a mean over directions unless one is named. Relaxation times were summed over a mesh of 29,791 wavevectors, except in the three lowest branches, which our own script summed over 6,000 distinct ones that crowd towards Γ. There the three- and four-phonon rates are interpolated, with the three-phonon ones near Γ calculated on meshes two and four times as fine. For longer waves than were calculated, both are taken to fall as the square of the frequency. What the full solution of the Boltzmann equation adds to the relaxation times' result was taken from a mesh of 9,261 wavevectors, and the tunnelling between branches was added."], "known_error": "This method missed our pass mark against measurements at 300 K. For 11 impurities that give few free carriers, r²SCAN's added thermal resistivity is typically off by a factor of 1.6, either way, where the mark was 1.5. The worst three are off by 2.5 to 3, and the conductivity itself typically by 22%. Of 21 pairs of their samples that differ clearly, 15 are in the right order. A twelfth impurity gave no result. No interstitial is in that check. The change in the force constants is cut off beyond the nearest atoms, in every method alike. Against r²SCAN's own forces for a frozen sound wave, on ten dopants, that put the bonds' part of the scattering off by about 10% in the middle of the acoustic band, and by a typical factor of 1.5 (2.7 at worst) at the lowest frequencies tested, either way. Against published calculations of 12 defects, r²SCAN's added resistivity is within 40% for nine. For three shallow dopants it's about two to four times smaller than theirs, which we haven't explained."}, "results": {"r²SCAN": {"mean_conductivity_at_300_K_W_per_m_K": {"pure": 452, "1e17 per cm³": 450, "1e18 per cm³": 435, "1e19 per cm³": 343, "1e20 per cm³": 163, "1e21 per cm³": 60.2}, "defects_per_cm3_that_lower_it_by": {"a tenth": 3.1e+18, "half": 4.3e+19}, "with_1e20_defects_per_cm3": {"fall_at_300_K_percent": 64, "added_thermal_resistivity_at_300_K_m_K_per_kW": 3.9, "conductivity_at_300_K_with_part_of_the_scattering_W_per_m_K": {"the change of the bonds alone, as if the guest had no mass": 220}, "other_conductivities_W_per_m_K": {"at 200 K": {"pure": 903, "with_defects": 269}, "at 400 K": {"pure": 297, "with_defects": 124}, "at 600 K": {"pure": 177, "with_defects": 90.0}, "with boundaries that limit free paths to 20 nm, at 300 K": {"pure": 34.1, "with_defects": 23.2}, "with boundaries that limit free paths to 100 nm, at 300 K": {"pure": 105, "with_defects": 47.8}, "with boundaries that limit free paths to 1000 nm, at 300 K": {"pure": 272, "with_defects": 90.2}}, "below_which_half_of_the_heat_is_carried_by_relaxation_times_at_300_K": {"frequency_THz": {"pure": 5.7}, "free_path_nm": {"pure": 540}}, "mean_scattering_rates_of_phonons_at_300_K_per_ns": {"1.5 THz": {"by_the_defects": 0.13, "by_their_bonds_alone": 0.03, "in_the_pure_crystal": 2.3}, "2 THz": {"by_the_defects": 0.43, "by_their_bonds_alone": 0.099, "in_the_pure_crystal": 4.8}, "3 THz": {"by_the_defects": 2.4, "by_their_bonds_alone": 0.58, "in_the_pure_crystal": 7.2}, "4 THz": {"by_the_defects": 9.3, "by_their_bonds_alone": 2.3, "in_the_pure_crystal": 6.8}, "6 THz": {"by_the_defects": 110, "by_their_bonds_alone": 50, "in_the_pure_crystal": 15}, "8 THz": {"by_the_defects": 230, "by_their_bonds_alone": 180, "in_the_pure_crystal": 36}}}, "lowest_resonance": {"frequency_THz": 7.3}, "the_guest's_neighbours": [{"to": "4 B", "distance_Å": 2.03, "stretching_constant_eV_per_Å2": 6.0}, {"to": "6 P", "distance_Å": 2.36, "stretching_constant_eV_per_Å2": 7.3}], "principal_stiffnesses_against_moving_that_atom_alone_eV_per_Å2": {"Cr": [25.3, 25.3, 25.3]}}, "HSE06": {"mean_conductivity_at_300_K_W_per_m_K": {"pure": 513, "1e17 per cm³": 511, "1e18 per cm³": 491, "1e19 per cm³": 376, "1e20 per cm³": 174, "1e21 per cm³": 64.5}, "defects_per_cm3_that_lower_it_by": {"a tenth": 2.6e+18, "half": 3.7e+19}, "with_1e20_defects_per_cm3": {"fall_at_300_K_percent": 66, "added_thermal_resistivity_at_300_K_m_K_per_kW": 3.8, "conductivity_at_300_K_with_part_of_the_scattering_W_per_m_K": {"the change of the bonds alone, as if the guest had no mass": 236}, "other_conductivities_W_per_m_K": {"at 200 K": {"pure": 1010, "with_defects": 287}, "at 400 K": {"pure": 339, "with_defects": 133}, "at 600 K": {"pure": 202, "with_defects": 96.1}, "with boundaries that limit free paths to 20 nm, at 300 K": {"pure": 35.3, "with_defects": 24.0}, "with boundaries that limit free paths to 100 nm, at 300 K": {"pure": 112, "with_defects": 49.7}, "with boundaries that limit free paths to 1000 nm, at 300 K": {"pure": 305, "with_defects": 93.7}}, "below_which_half_of_the_heat_is_carried_by_relaxation_times_at_300_K": {"frequency_THz": {"pure": 5.9}, "free_path_nm": {"pure": 550}}, "mean_scattering_rates_of_phonons_at_300_K_per_ns": {"1.5 THz": {"by_the_defects": 0.13, "by_their_bonds_alone": 0.033, "in_the_pure_crystal": 2.2}, "2 THz": {"by_the_defects": 0.43, "by_their_bonds_alone": 0.11, "in_the_pure_crystal": 4.2}, "3 THz": {"by_the_defects": 2.5, "by_their_bonds_alone": 0.62, "in_the_pure_crystal": 6.2}, "4 THz": {"by_the_defects": 9.5, "by_their_bonds_alone": 2.5, "in_the_pure_crystal": 6.6}, "6 THz": {"by_the_defects": 110, "by_their_bonds_alone": 48, "in_the_pure_crystal": 12}, "8 THz": {"by_the_defects": 220, "by_their_bonds_alone": 160, "in_the_pure_crystal": 32}}}, "lowest_resonance": {"frequency_THz": 7.5}, "the_guest's_neighbours": [{"to": "4 B", "distance_Å": 2.02, "stretching_constant_eV_per_Å2": 5.8}, {"to": "6 P", "distance_Å": 2.35, "stretching_constant_eV_per_Å2": 7.7}], "principal_stiffnesses_against_moving_that_atom_alone_eV_per_Å2": {"Cr": [26.2, 26.2, 26.2]}}, "PBEsol": {"mean_conductivity_at_300_K_W_per_m_K": {"pure": 475, "1e17 per cm³": 473, "1e18 per cm³": 456, "1e19 per cm³": 358, "1e20 per cm³": 171, "1e21 per cm³": 63.6}, "defects_per_cm3_that_lower_it_by": {"a tenth": 2.9e+18, "half": 4.3e+19}, "with_1e20_defects_per_cm3": {"fall_at_300_K_percent": 64, "added_thermal_resistivity_at_300_K_m_K_per_kW": 3.7, "conductivity_at_300_K_with_part_of_the_scattering_W_per_m_K": {"the change of the bonds alone, as if the guest had no mass": 229}, "other_conductivities_W_per_m_K": {"at 200 K": {"pure": 938, "with_defects": 283}, "at 400 K": {"pure": 314, "with_defects": 130}, "at 600 K": {"pure": 187, "with_defects": 93.6}, "with boundaries that limit free paths to 20 nm, at 300 K": {"pure": 33.5, "with_defects": 23.1}, "with boundaries that limit free paths to 100 nm, at 300 K": {"pure": 104, "with_defects": 48.1}, "with boundaries that limit free paths to 1000 nm, at 300 K": {"pure": 280, "with_defects": 92.9}}, "below_which_half_of_the_heat_is_carried_by_relaxation_times_at_300_K": {"frequency_THz": {"pure": 5.5}, "free_path_nm": {"pure": 600}}, "mean_scattering_rates_of_phonons_at_300_K_per_ns": {"1.5 THz": {"by_the_defects": 0.14, "by_their_bonds_alone": 0.029, "in_the_pure_crystal": 2.5}, "2 THz": {"by_the_defects": 0.45, "by_their_bonds_alone": 0.095, "in_the_pure_crystal": 4.5}, "3 THz": {"by_the_defects": 2.5, "by_their_bonds_alone": 0.56, "in_the_pure_crystal": 5.9}, "4 THz": {"by_the_defects": 9.5, "by_their_bonds_alone": 2.4, "in_the_pure_crystal": 6.4}, "6 THz": {"by_the_defects": 130, "by_their_bonds_alone": 84, "in_the_pure_crystal": 13}, "8 THz": {"by_the_defects": 200, "by_their_bonds_alone": 160, "in_the_pure_crystal": 41}}}, "lowest_resonance": {"frequency_THz": 7.5}, "the_guest's_neighbours": [{"to": "4 B", "distance_Å": 2.03, "stretching_constant_eV_per_Å2": 6.4}, {"to": "6 P", "distance_Å": 2.34, "stretching_constant_eV_per_Å2": 7.1}], "principal_stiffnesses_against_moving_that_atom_alone_eV_per_Å2": {"Cr": [25.4, 25.4, 25.4]}}}, "agreement": "At 300 K, 1e20 of these defects per cm³ lower the mean conductivity by 64% in r²SCAN, 66% in HSE06 and 64% in PBEsol. So the methods agree closely on the added resistivity, whose largest value is 1.05 times the smallest. The lowest resonance is at 7.3 THz in r²SCAN, 7.5 THz in HSE06 and 7.5 THz in PBEsol.", "structure": {"host": {"cell_in_Å": {"r²SCAN": {"a": 4.532}, "HSE06": {"a": 4.516}, "PBEsol": {"a": 4.521}}, "sites_in_r²SCAN": [["B", "4a", 0.0, 0.0, 0.0], ["P", "4c", 0.25, 0.25, 0.25]], "starting_structure": "a measured one from the Crystallography Open Database"}, "the_guest's_place_in_r²SCAN_as_fractions_of_the_cell": [0.249, 0.249, 0.751], "nearby_atoms_in_r²SCAN_in_Å_from_the_guest_with_x_along_a_and_y_in_the_plane_of_a_and_b": [["Cr", 0.0, 0.0, 0.0], ["B", -1.17, -1.17, 1.17], ["B", 1.18, 1.18, 1.17], ["B", -1.17, 1.18, -1.18], ["B", 1.18, -1.17, -1.18], ["P", 0.01, 0.01, 2.35], ["P", -2.35, 0.01, -0.01], ["P", 0.01, -2.35, -0.01], ["P", 0.0, 2.36, 0.0], ["P", 2.36, 0.0, 0.0], ["P", 0.0, 0.0, -2.36]]}, "notes": {"on all the methods": ["These values are for this defect alone, spread at random, with no clusters or precipitates. The higher concentrations may be far more than the crystal can dissolve.", "Spin–orbit coupling is left out.", "In r²SCAN, the added resistivity at 1e20 per cm³ changes by 0.23% without the finest mesh of wavevectors, by relaxation times.", "In the small supercell, one k-point leaves a force of up to 0.27 eV/Å in r²SCAN on the structure that was relaxed with several. So the defect feels its periodic images strongly there, and the other methods' differences from r²SCAN are less sure.", "The pure crystal's own force constants and scattering rates were calculated once beforehand, in 77 core-hours, which the runs below leave out."]}, "run_times": ["r²SCAN relaxation in VASP (65 atoms): 255 s on 32 vCPUs (Intel Xeon).", "r²SCAN relaxation in VASP, 2 runs (65 to 217 atoms): 85 to 790 s each on 16 vCPUs (AMD EPYC, Intel Xeon).", "r²SCAN force constants in VASP, 4 runs (65 to 217 atoms): 302 to 1,208 s each on 16 vCPUs (AMD EPYC, Intel Xeon).", "the change in the force constants, and the supercell's stability, 4 runs: 2 to 3 s each on 4 vCPUs (AMD EPYC).", "the T-matrix, and the Boltzmann equation in phono3py, 3 runs: 294 to 1,362 s each on 16 vCPUs (AMD EPYC).", "the scattering's phase shifts, for any resonances, 3 runs: 64 to 77 s each on 16 vCPUs (AMD EPYC).", "HSE06 relaxation in VASP (65 atoms): 215 s on 16 vCPUs (AMD EPYC).", "HSE06 force constants in VASP (65 atoms): 1,707 s on 16 vCPUs (AMD EPYC).", "PBEsol relaxation in VASP (65 atoms): 50 s on 16 vCPUs (AMD EPYC).", "PBEsol force constants in VASP (65 atoms): 132 s on 16 vCPUs (Intel Xeon)."]}